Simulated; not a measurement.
{"formula": "CaBi2Ta2O9", "space_group": "Cmc2_1", "property": "point defect", "of": {"defect": "Pb on Bi's site"}, "method": {"name": "HSE06 supercell at one k-point, with the atoms held where r²SCAN left them after a search in PBEsol, and corrected for its size", "program": "VASP 6.6.1, with our DFT code for the band gap and the permittivities, and pydefect 0.10.1 for the correction", "known_error": "Only two deep acceptors' levels were checked, which were 0.06 and 0.13 eV deeper than measured."}, "notes": ["Charges from +1 to −1 were calculated, in a supercell of 112 atoms whose images lie 11.0 Å apart. There, at one mean-value k-point, away from Γ, VASP relaxed eight defect structures with PBEsol, and then, with r²SCAN, the best at each charge that the defect held. A relaxation stops, often at its first step in the second functional, once it is predicted to gain under 4 meV more in the first or 8 meV in the second, and that gain is counted. One that runs out of steps may have up to 50 meV left. The size correction (after Kumagai and Oba) uses a static permittivity of 55 to 68 by axis.", "Spin–orbit coupling is left out, and could move a level in the 6p shell of Pb by half an eV or more, though hardly one in its 6s shell.", "Only the nearest neighbours are listed, so longer bonds may be left out.", "In such a compound of Bi and Ta, HSE06's gap may be too wide as well as too narrow, and the levels' depths err with it.", "The remaining notes are on the crystal's structure and ground state.", "With spin–orbit coupling a gap in r²SCAN is usually too narrow, so it needn't be nearer the real one than the gap without."], "caution": "The crystal's structure or ground state is in some doubt; see the notes after the results.", "values": {"host_band_gap_eV": 4.25, "stable_charges": [1, -1], "transition_levels": [{"charges": "+1/-1", "above_valence_band_eV": 1.25, "below_conduction_band_eV": 3.0}]}, "structure": {"cell": {"a": 25.101, "b": 5.435, "c": 5.491}, "sites": [["Ca", "4a", 0, 0.2447, 0], ["Bi", "8b", 0.1989, 0.2213, 0.0418], ["Ta", "8b", 0.0815, 0.2525, 0.4659], ["O", "4a", 0, 0.3274, 0.4297], ["O", "8b", 0.0615, 0.0371, 0.7342], ["O", "8b", 0.0858, 0.4483, 0.1515], ["O", "8b", 0.1543, 0.1722, 0.4522], ["O", "8b", 0.251, 0.484, 0.2635]], "relaxed_in": "r²SCAN", "starting_structure": "a measured one from the Crystallography Open Database"}, "ground_state": {"method": "r²SCAN", "program": "our DFT code", "energy_above_hull_meV_per_atom": 0, "magnetic_order": "none"}, "notes_on_the_results": {"notes": ["VASP then ran HSE06 on four of the defect's structures and on the perfect cell, with the atoms held. Those are the states that were stable in r²SCAN or might become so, and the hybrid hasn't tested any other charge. The valence-band top is the perfect cell's highest level, moved by r²SCAN's step from its k-point to the true top, and the gap of 4.3 eV is HSE06's by our DFT code. These values leave out spin–orbit coupling, which narrows the ground state's gap by 0.15 eV.", "As the Fermi level rises through the gap, the defect's charge goes from +1 to −1. (+1/−1) lies 1.25 eV above the valence-band top and 3.00 eV below the conduction-band bottom. It takes more than one electron at once (negative U), and there the charge 0 lies 0.24 eV higher.", "Counting from the valence-band top, the study from r²SCAN's energies, in the same gap, has (+1/−1) at 1.28 eV.", "At a charge of −1, it has 6 O at 2.40 to 2.71 Å, where Bi had 6 O at 2.17 to 2.57 Å. At a charge of +1, it has 6 O at 2.15 to 2.35 Å, where Bi had 6 O at 2.17 to 2.57 Å.", "The remaining notes are on the crystal's structure and ground state.", "Learned potentials relaxed some other structures of this formula and put them higher, and DFT didn't calculate them, so one may still be lower.", "Without spin–orbit coupling, a wide gap in r²SCAN of an oxide of Bi is typically within about 10% of the measured edge of absorption."]}, "run_times": {"this_property": ["Our DFT code, r²SCAN single point (28 atoms, 36 k-points): 22 s on 4 vCPUs (AMD EPYC).", "Our DFT code, HSE06 single point with band energies (28 atoms, 20 k-points, bands at 2 k-points): 2.3 min on 16 vCPUs (AMD EPYC).", "Our DFT code, r²SCAN single point with band energies (28 atoms, 72 k-points, bands at 4 k-points): 21 s on 16 vCPUs (AMD EPYC).", "Our DFT code, r²SCAN DFPT Γ-point phonons, permittivity and Born charges with their ground state (28 atoms, 36 k-points, further k-points of its own for the field's response): 5.5 min on 4 vCPUs (Intel Xeon 6975P-C).", "Our DFT code, r²SCAN DFPT Γ-point phonons with their ground state (28 atoms, 100 k-points): 2.7 min on 16 vCPUs (AMD EPYC).", "pydefect, finite-size charge corrections, 16 runs: 2 to 6 s each on 4 vCPUs (AMD EPYC), summing to 46 s.", "Its runs, timed or not, include those on the perfect crystal, and the semilocal search for the defect's structures."]}}